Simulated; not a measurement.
{"formula": "SrPuO4", "space_group": "C2/m", "property": "electronic permittivity and Born charges", "method": {"name": "HSE06 perturbation theory, with the ions held, on the structure from r²SCAN, in its magnetic order", "program": "dft", "known_error": "In our tests of HSE06 on 15 magnetic insulators, beside four in which it gave no value or didn't finish, the electronic permittivity was typically 6% from the measured one, and no crystal's mean error was much over 10%, except in two compounds of Eu, whose values were 20 and 51% too high."}, "notes": ["The indices and the reflectance, at normal incidence, hold well below the gap and above the vibrations, and the polarisability is by Clausius and Mossotti's relation. A single permittivity is a mean over directions, and the single index and the reflectance follow from the mean electronic permittivity. The principal indices are listed lowest first, and the birefringence is their spread.", "Tensors have x along a and y in the plane of a and b, and a Born tensor is that of the atom at its site's listed position, with a row for each direction of the field. An element's sites are numbered in the structure's order.", "The structure's stability wasn't tested in HSE06.", "The values leave out spin–orbit coupling.", "The remaining notes are on the crystal's structure and ground state.", "A partly filled 5f shell has several states in r²SCAN, and a calculation can end in one that is up to 0.1 eV per atom above the lowest, with another gap and another ranking of the magnetic orders. An order of the 5f electrons can distort a crystal far more here than it really does: in our tests it strained a cubic one by 3.5%.", "r²SCAN puts the filled 5f levels of plutonium too high and the empty ones too low, so the real gap may be much wider than r²SCAN's, as it was by 1.5 to 2 eV in our tests of three dioxides.", "r²SCAN can choose the wrong magnetic order, or give one to a crystal that really has none."], "caution": "Some of these results are doubtful; see the notes after them.", "structure": {"cell": {"a": 7.053, "b": 3.824, "c": 6.489, "beta": 111.03}, "sites": [["Sr", "2a", 0, 0, 0], ["Pu", "2d", 0, 0.5, 0.5], ["O", "4i", 0.1384, 0, 0.4263], ["O", "4i", 0.3852, 0, 0.1794]], "relaxed_in": "r²SCAN", "starting_structure": "a calculated one from the Materials Project"}, "values": {"electronic_permittivity": 6.05, "refractive_index": 2.46, "principal_refractive_indices": [2.164, 2.374, 2.8], "birefringence": 0.636, "reflectance_below_the_gap": 0.178, "electronic_polarisability_Å3_per_formula_unit": 12.2, "electronic_permittivity_tensor": [[5.63, 0, -0.06], [0, 7.84, 0], [-0.06, 0, 4.69]], "born_charges_e": [{"site": "Sr", "mean": 2.77, "tensor": [[2.29, 0, -0.21], [0, 2.22, 0], [-0.1, 0, 3.81]]}, {"site": "Pu", "mean": 5.86, "tensor": [[4.93, 0, 0.1], [0, 7.48, 0], [-0.01, 0, 5.16]]}, {"site": "O1", "mean": -2.37, "tensor": [[-2.51, 0, 0.1], [0, -3.74, 0], [0.09, 0, -0.87]]}, {"site": "O2", "mean": -1.94, "tensor": [[-1.1, 0, -0.05], [0, -1.11, 0], [-0.03, 0, -3.62]]}]}, "ground_state": {"method": "r²SCAN", "program": "dft", "energy_above_hull_meV_per_atom": 68, "magnetic_order": "ferromagnetic", "kind_of_order_is_decided_in_this_method": false}, "notes_on_the_results": {"notes": ["Where the gap without exact exchange is narrow or closed, as it is here, HSE06's electronic permittivity can be far off.", "The remaining notes are on the crystal's structure and ground state.", "The crystal's relaxation began in space group R-3m with 6 atoms in the primitive cell, and didn't keep that symmetry.", "The crystal lies 68 meV per atom above another structure of this formula, one built by analogy with a form of BaNpO₄, in space group Pbcm.", "The ground state's moments on plutonium are the spins alone, without the orbital moments that spin–orbit coupling brings. The real moments on plutonium, and their order, may be quite different, or they may vanish.", "The magnetic order is undecided, since the lowest states are too close to rank with confidence."]}, "run_times": {"this_property": ["HSE06 single point (6 atoms, 98 k-points, spin-polarised): 3.0 min on 16 vCPUs (AMD EPYC).", "HSE06 DFPT permittivity and Born charges with their ground state (6 atoms, 98 k-points, spin-polarised): 12 min on 16 vCPUs (AMD EPYC).", "Together these used 4.1 vCPU-hours."]}}